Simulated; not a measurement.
{"formula": "LaIrAuGe2", "space_group": "P4/nmm", "property": "plasma frequency and Fermi velocity", "method": {"name": "r²SCAN", "program": "The DFT code and BoltzTraP2 26.3.1", "known_error": "In our tests on 28 metals, its plasma frequencies missed the measured ones by 13% in the median and were mostly too high, most of all in the magnets Fe and FeSn, at 1.7 and 2.6 times the measured."}, "notes": ["BoltzTraP2 interpolated the bands from 660 irreducible k-points. The sums over the Fermi surface are at 300 K, without spin–orbit coupling. The plasma frequency is Drude's, unscreened. All electrons are taken to have one mean free path λ, which isn't calculated. Correlations that make electrons heavier are left out."], "values": {"plasma_frequency_eV": 4.72, "rms_fermi_velocity_1e5_m_per_s": 5.9, "resistivity_times_mean_free_path_1e-16_ohm_m2": 13.7, "lowest_plasma_frequency_eV": 3.46, "highest_plasma_frequency_eV": 5.23, "resistivity_times_mean_free_path_along_best_axis_1e-16_ohm_m2": 11.6, "resistivity_times_mean_free_path_along_worst_axis_1e-16_ohm_m2": 21.4}, "structure": {"origin_choice": 2, "cell": {"a": 4.433, "c": 10.118}, "sites": [["La", "2c", 0.25, 0.25, 0.258], ["Ir", "2c", 0.25, 0.25, 0.6149], ["Au", "2a", 0.75, 0.25, 0], ["Ge", "2b", 0.75, 0.25, 0.5], ["Ge", "2c", 0.25, 0.25, 0.8525]], "relaxed_in": "r²SCAN", "starting_structure": "a calculated one from the Open Quantum Materials Database"}, "ground_state": {"method": "r²SCAN", "program": "dft", "energy_above_hull_meV_per_atom": 0, "magnetic_order": "none"}, "notes_on_the_results": {"notes": ["The plasma frequency is 5.23 eV in the ab plane and 3.46 along c, with a root mean square of 4.72. On their own k-mesh, these sums have 0.49 states per eV and atom at the Fermi level.", "The resistivity times λ is 11.6 × 10⁻¹⁶ Ω m² in the ab plane and 21.4 along c, with a harmonic mean of 13.7."]}, "run_times": {"this_property": ["r²SCAN single point with band energies (10 atoms, 256 k-points, bands at 50 k-points): 19 s on 4 vCPUs (AMD EPYC).", "r²SCAN single point with band energies, 6 runs (10 atoms, 256 k-points): from 11 s (bands at 115 k-points) to 24 s (bands at 320 k-points) on 16 vCPUs (AMD EPYC), summing to 1.8 min.", "BoltzTraP2, band interpolation and Boltzmann transport, 4 runs (10 atoms, 7 bands): from 6 s (50 irreducible k-points) to 7 s (660 irreducible k-points) on 4 vCPUs (Intel Xeon), summing to 26 s.", "Together these used 31 vCPU-minutes."]}}